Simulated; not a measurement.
{"formula": "PdCrO2", "space_group": "R-3m", "property": "vacancy", "of": {"defect": "O vacancy", "charge": 0}, "method": {"name": "r²SCAN+U (U = 1 eV on Cr) supercell, relaxed in a fixed cell", "program": "dft", "known_error": ""}, "notes": ["It is in an antiferromagnetic supercell of 96 atoms that repeats every 10.8 Å.", "The crystal is a metal, so the vacancy's electrons weren't started on chosen atoms, where a U might hold them.", "With a U, the energy of elemental O has a shift that is fitted to measured formation enthalpies.", "In the compound the chemical potential of O is at most its element's, and wherever it is lower, the vacancy costs less by as much.", "The remaining notes are on the crystal's structure and ground state.", "A non-collinear magnetic order, of which none was calculated, may be lower.", "r²SCAN+U can choose the wrong magnetic order, or give one to a crystal that really has none."], "caution": "The crystal's structure or ground state is in some doubt; see the notes after the results.", "structure": {"cell": {"a": 2.929, "c": 18.145}, "sites": [["Pd", "3a", 0, 0, 0], ["Cr", "3b", 0, 0, 0.5], ["O", "6c", 0, 0, 0.1106]], "relaxed_in": "r²SCAN+U (U = 1 eV on Cr)", "starting_structure": "a calculated one from the Materials Project"}, "values": {"formation_energy_with_its_atom_put_in_its_element_eV": 4.7, "the_same_with_no_atom_moved_eV": 5.04, "element_as": "O₂'s fitted energy", "change_of_net_moment_muB": 0.0}, "ground_state": {"method": "r²SCAN+U", "program": "dft", "energy_above_hull_meV_per_atom": 0, "magnetic_order": "antiferromagnetic"}, "notes_on_the_results": {"notes": ["Relaxing moves the nearest atoms: 3 Cr by 0.04 Å inwards on average; 1 Pd by 0.33 Å inwards.", "A learned potential (PET-OMat) gave DFT its first guess, and found no other low minimum by pushing the atoms around this vacancy. From the undistorted crystal, DFT reached the same energy.", "The remaining notes are on the crystal's structure and ground state.", "In its magnetic order, a distortion strains the crystal by up to 0.4% and shifts atoms by up to 0.02 Å, which is averaged out in the structure that is given.", "The crystal comes out as a metal with its U, which suits insulators: a U favours moments, and an order of charges or orbitals that would open a gap can be missed."]}, "run_times": {"this_property": ["The learned potential PET-OMat, relaxations of a supercell with a vacancy (95 atoms, 1 defect position): 42 s on 16 vCPUs (AMD EPYC).", "r²SCAN+U relaxation in a fixed cell, 3 runs (16 k-points, spin-polarised): from 3.1 min (95 atoms, 4 steps) to 4.1 min (95 atoms, 6 steps) on 16 vCPUs (AMD EPYC), summing to 11 min.", "r²SCAN+U single point, 2 runs (spin-polarised): 2.0 min (16 atoms, 864 k-points) and 3.4 min (95 atoms, 16 k-points) on 16 vCPUs (AMD EPYC).", "r²SCAN+U single point (16 atoms, 96 k-points, spin-polarised): 26 s on 4 vCPUs (AMD EPYC).", "r²SCAN+U single point (95 atoms, 144 k-points, spin-polarised): 12 min on 32 vCPUs (AMD EPYC).", "Together these used 11 vCPU-hours.", "Its runs, timed or not, include those on the perfect crystal, but not any shared ones behind its element's energy."]}}